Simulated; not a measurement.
{"formula": "MnTa3S6", "space_group": "P6_322", "property": "Bader charges", "method": {"name": "r²SCAN, with Bader's analysis of the density", "program": "our DFT code", "known_error": "In our tests on over 100 crystals, our DFT code's and VASP's mean charges of an element differed by 0.01 e in the median, and by about 0.3 e at most, in perchlorates, where our DFT code's match a calculation with all the electrons."}, "notes": ["A Bader charge is not an oxidation state: in a salt it's usually smaller, and in an alloy it also counts how the atoms share the space.", "Our own script averages the atoms' charges, and gives any maximum of the density on a bond between two like atoms of a non-metal or metalloid to those atoms.", "Electrons between the atoms, as in an electride, count as an atom's unless the density has a maximum there.", "The values leave out spin–orbit coupling.", "The remaining notes are on the crystal's structure and ground state.", "Without a U, r²SCAN can turn an insulating sulfide or selenide with moments into a metal, as r²SCAN did GaV₄S₈ in our tests, though most such metals had no gap in HSE06 either.", "r²SCAN can give a metal moments that are too large, or that the real one lacks, and can choose the wrong order."], "values": {"mean_charges_e": {"Mn": 1.28, "Ta": 1.7, "S": -1.06}, "mean_basin_volumes_Å3": {"Mn": 11.0, "Ta": 13.1, "S": 22.2}}, "structure": {"cell": {"a": 5.788, "c": 12.638}, "sites": [["Mn", "2c", "1/3", "2/3", 0.25], ["Ta", "2a", 0, 0, 0], ["Ta", "4f", "1/3", "2/3", 0.5011], ["S", "12i", -0.0023, 0.3304, 0.1232]], "relaxed_in": "r²SCAN", "starting_structure": "a calculated one from the Materials Project"}, "ground_state": {"method": "r²SCAN", "program": "our DFT code", "energy_above_hull_meV_per_atom": 0, "magnetic_order": "ferromagnetic"}, "run_times": {"this_property": ["Our DFT code, r²SCAN single point with Bader charges (20 atoms, 324 k-points, spin-polarised): 55 s on 16 vCPUs (AMD EPYC)."]}}